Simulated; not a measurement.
{"formula": "FeMoO4F", "space_group": "C2/c", "property": "Bader charges", "method": {"name": "r²SCAN+U (U = 2.5 eV on Fe and 2.7 eV on Mo), with Bader's analysis of the density", "program": "our DFT code", "known_error": "In our tests on over 100 crystals, our DFT code's and VASP's mean charges of an element differed by 0.01 e in the median, and by about 0.3 e at most, in perchlorates, where our DFT code's match a calculation with all the electrons."}, "notes": ["A Bader charge is not an oxidation state: in a salt it's usually smaller, and in an alloy it also counts how the atoms share the space.", "Our own script averages the atoms' charges, and gives any maximum of the density on a bond between two like atoms of a non-metal or metalloid to those atoms.", "The remaining notes are on the crystal's structure and ground state.", "In our tests on oxides, the gap in r²SCAN with a U missed measured ones by 0.5 eV on average, and was about as often too wide as too narrow.", "r²SCAN+U can choose the wrong magnetic order, or give one to a crystal that really has none."], "values": {"mean_charges_e": {"Fe": 2.09, "Mo": 2.8, "O": -1.04, "F": -0.74}, "mean_basin_volumes_Å3": {"Fe": 7.4, "Mo": 11.0, "O": 16.7, "F": 15.2}}, "structure": {"cell": {"a": 7.897, "b": 7.713, "c": 7.639, "beta": 119.96}, "sites": [["Fe", "4a", 0, 0, 0], ["Mo", "4e", 0, 0.3851, 0.25], ["O", "8f", 0.0193, 0.2504, 0.4459], ["O", "8f", 0.2113, 0.4843, 0.8446], ["F", "4e", 0, 0.9419, 0.25]], "relaxed_in": "r²SCAN+U (U = 2.5 eV on Fe and 2.7 eV on Mo)", "starting_structure": "a calculated one from the Open Quantum Materials Database"}, "ground_state": {"method": "r²SCAN+U", "program": "our DFT code", "energy_above_hull_meV_per_atom": 3, "magnetic_order": "antiferromagnetic"}, "notes_on_the_results": {"notes": ["The remaining notes are on the crystal's structure and ground state.", "The crystal's relaxation began in space group P-1 with 14 atoms in the primitive cell, and ended within 0.03 Å of the higher symmetry of space group C2/c."]}, "run_times": {"this_property": ["Our DFT code, r²SCAN+U single point with Bader charges (28 atoms, 90 k-points, spin-polarised): 36 s on 16 vCPUs (AMD EPYC)."]}}